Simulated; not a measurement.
{"series": "Ions by the loss of X from Ti(NMe2)X2, in the gas", "what_changes": "the ligand X", "about": "These values are gathered from the members' own records, and the series may have further members that aren't given here. A pair of members is compared in the methods that have both. The methods disagree on it if two put it in opposite orders, each by more than any stated margin, and it's otherwise too close to tell if one is within that margin. Signs are counted likewise. A percentage is null where the mean size is within the margin. Agreement between methods doesn't show that they're right.", "quantities": [{"quantity": "the threshold at 0 K of dissociative attachment, with the electron on what is lost, in eV", "methods_and_checks": ["A threshold is the least energy that an electron has to bring for the parts at rest, with no barrier or resonance calculated, and a negative one means that the step gives out energy. Single points in PySCF, in a triple-zeta basis with diffuse functions (quadruple zeta for CCSD(T)), on ωB97X-D3(BJ) structures, with a shared spin–orbit shift and, unless the value is vertical, zero-point energy. A member may never have been made. Each ion has the lowest form that any start reached. Other isomers weren't searched for, and may lie lower. Thresholds of attachment aren't checked against measurements."], "members": [{"member": "e⁻ + TiF2(NMe2) → TiF(NMe2) + F⁻ (X = F)", "ωB97M-V": 3.2, "PBE0-D3(BJ)": 3.19, "r²SCAN-D4": 3.33, "B2GP-PLYP-D3(BJ)": 3.21, "CCSD(T)": 3.36}, {"member": "e⁻ + TiCl2(NMe2) → TiCl(NMe2) + Cl⁻ (X = Cl)", "ωB97M-V": 1.28, "PBE0-D3(BJ)": 1.33, "r²SCAN-D4": 1.41, "B2GP-PLYP-D3(BJ)": 1.45, "CCSD(T)": 1.51}, {"member": "e⁻ + Ti(NH2)2(NMe2) → Ti(NH2)(NMe2) + NH2⁻ (X = NH2, amido)", "note": "Ti(NH2)(NMe2) keeps 1 imaginary mode, of up to 124i cm⁻¹, which pushing the atoms that way didn't remove.", "ωB97M-V": 3.43, "PBE0-D3(BJ)": 3.44, "r²SCAN-D4": 3.45, "B2GP-PLYP-D3(BJ)": 3.47, "CCSD(T)": 3.54}, {"member": "e⁻ + Ti(NMe2)(OH)2 → Ti(NMe2)(OH) + OH⁻ (X = OH, hydroxo)", "ωB97M-V": 3.56, "PBE0-D3(BJ)": 3.56, "r²SCAN-D4": 3.64, "B2GP-PLYP-D3(BJ)": 3.57, "CCSD(T)": 3.69}], "agreement": {"margin": 0.05, "all methods": {"on_each_member's_sign": {"agree": 4, "disagree": 0}, "on_each_pair's_order": {"agree": 6, "disagree": 0}}, "PBE0-D3(BJ) against ωB97M-V": {"on_each_member's_sign": {"agree": 4, "disagree": 0}, "on_each_pair's_order": {"agree": 6, "disagree": 0}, "mean_difference": 0.0125, "mean_absolute_difference_as_percent_of_the_mean_size": 0.6, "mean_absolute_difference_in_changes_between_members_as_percent_of_their_mean_size": 2.7}, "r²SCAN-D4 against ωB97M-V": {"on_each_member's_sign": {"agree": 4, "disagree": 0}, "on_each_pair's_order": {"agree": 6, "disagree": 0}, "mean_difference": 0.09, "mean_absolute_difference_as_percent_of_the_mean_size": 3.1, "mean_absolute_difference_in_changes_between_members_as_percent_of_their_mean_size": 5.4}, "B2GP-PLYP-D3(BJ) against ωB97M-V": {"on_each_member's_sign": {"agree": 4, "disagree": 0}, "on_each_pair's_order": {"agree": 6, "disagree": 0}, "mean_difference": 0.0575, "mean_absolute_difference_as_percent_of_the_mean_size": 2.0, "mean_absolute_difference_in_changes_between_members_as_percent_of_their_mean_size": 7.2}, "CCSD(T) against ωB97M-V": {"on_each_member's_sign": {"agree": 4, "disagree": 0}, "on_each_pair's_order": {"agree": 6, "disagree": 0}, "mean_difference": 0.157, "mean_absolute_difference_as_percent_of_the_mean_size": 5.5, "mean_absolute_difference_in_changes_between_members_as_percent_of_their_mean_size": 5.5}}}, {"quantity": "the threshold at 0 K of dissociative ionisation, in eV", "methods_and_checks": ["A threshold is the least energy that an electron has to bring for the parts at rest, with no barrier or resonance calculated, and a negative one means that the step gives out energy. Single points in PySCF, in a triple-zeta basis with diffuse functions (quadruple zeta for CCSD(T)), on ωB97X-D3(BJ) structures, with a shared spin–orbit shift and, unless the value is vertical, zero-point energy. A member may never have been made. Each ion has the lowest form that any start reached. Other isomers weren't searched for, and may lie lower. The check that follows covers only the members that are marked as within it. On 16 measured thresholds of dissociative ionisation (of halomethanes, three hydrides and three carbonyls), ωB97M-V is off by a mean of 0.25 eV (2.1%), which passes the limit of 3% that was set beforehand, as do its trends."], "members": [{"member": "e⁻ + TiF2(NMe2) → TiF(NMe2)⁺ + F + 2 e⁻ (X = F)", "ωB97M-V": 13.03, "PBE0-D3(BJ)": 12.93, "r²SCAN-D4": 13.17, "B2GP-PLYP-D3(BJ)": 13.04, "CCSD(T)": 13.23}, {"member": "e⁻ + TiCl2(NMe2) → TiCl(NMe2)⁺ + Cl + 2 e⁻ (X = Cl)", "ωB97M-V": 11.56, "PBE0-D3(BJ)": 11.53, "r²SCAN-D4": 11.65, "B2GP-PLYP-D3(BJ)": 11.56, "CCSD(T)": 11.69}, {"member": "e⁻ + Ti(NH2)2(NMe2) → Ti(NH2)(NMe2)⁺ + NH2 + 2 e⁻ (X = NH2, amido)", "ωB97M-V": 10.09, "PBE0-D3(BJ)": 9.99, "r²SCAN-D4": 10.03, "B2GP-PLYP-D3(BJ)": 10.08, "CCSD(T)": 10.3}, {"member": "e⁻ + Ti(NMe2)(OH)2 → Ti(NMe2)(OH)⁺ + OH + 2 e⁻ (X = OH, hydroxo)", "ωB97M-V": 11.39, "PBE0-D3(BJ)": 11.28, "r²SCAN-D4": 11.4, "B2GP-PLYP-D3(BJ)": 11.41, "CCSD(T)": 11.61}], "agreement": {"margin": 0.05, "all methods": {"on_each_member's_sign": {"agree": 4, "disagree": 0}, "on_each_pair's_order": {"agree": 6, "disagree": 0}}, "PBE0-D3(BJ) against ωB97M-V": {"on_each_member's_sign": {"agree": 4, "disagree": 0}, "on_each_pair's_order": {"agree": 6, "disagree": 0}, "mean_difference": -0.085, "mean_absolute_difference_as_percent_of_the_mean_size": 0.7, "mean_absolute_difference_in_changes_between_members_as_percent_of_their_mean_size": 2.7}, "r²SCAN-D4 against ωB97M-V": {"on_each_member's_sign": {"agree": 4, "disagree": 0}, "on_each_pair's_order": {"agree": 6, "disagree": 0}, "mean_difference": 0.045, "mean_absolute_difference_as_percent_of_the_mean_size": 0.7, "mean_absolute_difference_in_changes_between_members_as_percent_of_their_mean_size": 7.6}, "B2GP-PLYP-D3(BJ) against ωB97M-V": {"on_each_member's_sign": {"agree": 4, "disagree": 0}, "on_each_pair's_order": {"agree": 6, "disagree": 0}, "mean_difference": 0.005, "mean_absolute_difference_as_percent_of_the_mean_size": 0.1, "mean_absolute_difference_in_changes_between_members_as_percent_of_their_mean_size": 1.1}, "CCSD(T) against ωB97M-V": {"on_each_member's_sign": {"agree": 4, "disagree": 0}, "on_each_pair's_order": {"agree": 6, "disagree": 0}, "mean_difference": 0.19, "mean_absolute_difference_as_percent_of_the_mean_size": 1.6, "mean_absolute_difference_in_changes_between_members_as_percent_of_their_mean_size": 3.1}}}, {"quantity": "the threshold at 0 K of dissociative attachment, with the electron on what remains, in eV", "methods_and_checks": ["A threshold is the least energy that an electron has to bring for the parts at rest, with no barrier or resonance calculated, and a negative one means that the step gives out energy. Single points in PySCF, in a triple-zeta basis with diffuse functions (quadruple zeta for CCSD(T)), on ωB97X-D3(BJ) structures, with a shared spin–orbit shift and, unless the value is vertical, zero-point energy. A member may never have been made. Each ion has the lowest form that any start reached. Other isomers weren't searched for, and may lie lower. Thresholds of attachment aren't checked against measurements."], "members": [{"member": "e⁻ + TiF2(NMe2) → TiF(NMe2)⁻ + F (X = F)", "note": "In the reference determinant of CCSD(T), TiF(NMe2)⁻ is a mixture of spins (⟨S²⟩ is 0.99, against 0.75 for a pure doublet), which makes CCSD(T) and B2GP-PLYP-D3(BJ) less sure.", "ωB97M-V": 5.89, "PBE0-D3(BJ)": 5.95, "r²SCAN-D4": 6.2, "B2GP-PLYP-D3(BJ)": 6.12, "CCSD(T)": 6.0}, {"member": "e⁻ + TiCl2(NMe2) → TiCl(NMe2)⁻ + Cl (X = Cl)", "note": "The methods disagree on the spin of TiCl(NMe2)⁻: the quartet is lower in r²SCAN-D4, by up to 0.03 eV. The relaxed TiCl(NMe2)⁻ is taken as the doublet in every method. In the reference determinant of CCSD(T), TiCl(NMe2)⁻ is a mixture of spins (⟨S²⟩ is 1.13, against 0.75 for a pure doublet), which makes CCSD(T) and B2GP-PLYP-D3(BJ) less sure.", "ωB97M-V": 4.08, "PBE0-D3(BJ)": 4.28, "r²SCAN-D4": 4.45, "B2GP-PLYP-D3(BJ)": 4.42, "CCSD(T)": 4.23}, {"member": "e⁻ + Ti(NH2)2(NMe2) → Ti(NH2)(NMe2)⁻ + NH2 (X = NH2, amido)", "note": "In the reference determinant of CCSD(T), Ti(NH2)(NMe2)⁻ is a mixture of spins (⟨S²⟩ is 1.21, against 0.75 for a pure doublet), which makes CCSD(T) and B2GP-PLYP-D3(BJ) less sure.", "ωB97M-V": 3.71, "PBE0-D3(BJ)": 3.71, "r²SCAN-D4": 3.77, "B2GP-PLYP-D3(BJ)": 3.89, "CCSD(T)": 3.79}, {"member": "e⁻ + Ti(NMe2)(OH)2 → Ti(NMe2)(OH)⁻ + OH (X = OH, hydroxo)", "note": "In the reference determinant of CCSD(T), Ti(NMe2)(OH)⁻ is a mixture of spins (⟨S²⟩ is 1.08, against 0.75 for a pure doublet), which makes CCSD(T) and B2GP-PLYP-D3(BJ) less sure.", "ωB97M-V": 4.84, "PBE0-D3(BJ)": 4.86, "r²SCAN-D4": 5.03, "B2GP-PLYP-D3(BJ)": 5.07, "CCSD(T)": 4.98}], "agreement": {"margin": 0.05, "all methods": {"on_each_member's_sign": {"agree": 4, "disagree": 0}, "on_each_pair's_order": {"agree": 6, "disagree": 0}}, "PBE0-D3(BJ) against ωB97M-V": {"on_each_member's_sign": {"agree": 4, "disagree": 0}, "on_each_pair's_order": {"agree": 6, "disagree": 0}, "mean_difference": 0.07, "mean_absolute_difference_as_percent_of_the_mean_size": 1.5, "mean_absolute_difference_in_changes_between_members_as_percent_of_their_mean_size": 8.8}, "r²SCAN-D4 against ωB97M-V": {"on_each_member's_sign": {"agree": 4, "disagree": 0}, "on_each_pair's_order": {"agree": 6, "disagree": 0}, "mean_difference": 0.233, "mean_absolute_difference_as_percent_of_the_mean_size": 5.0, "mean_absolute_difference_in_changes_between_members_as_percent_of_their_mean_size": 14.4}, "B2GP-PLYP-D3(BJ) against ωB97M-V": {"on_each_member's_sign": {"agree": 4, "disagree": 0}, "on_each_pair's_order": {"agree": 6, "disagree": 0}, "mean_difference": 0.245, "mean_absolute_difference_as_percent_of_the_mean_size": 5.3, "mean_absolute_difference_in_changes_between_members_as_percent_of_their_mean_size": 6.6}, "CCSD(T) against ωB97M-V": {"on_each_member's_sign": {"agree": 4, "disagree": 0}, "on_each_pair's_order": {"agree": 6, "disagree": 0}, "mean_difference": 0.12, "mean_absolute_difference_as_percent_of_the_mean_size": 2.6, "mean_absolute_difference_in_changes_between_members_as_percent_of_their_mean_size": 3.3}}}]}